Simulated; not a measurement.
{"formula": "LaAu5Ga2", "space_group": "Immm", "property": "Mössbauer parameters", "of": {"nucleus": "197Au"}, "method": {"name": "r²SCAN", "program": "dft", "known_error": "Those of linear gold(I) were 11 to 38% too small, and those of square-planar gold(III) up to 1.9 mm/s off, most of all where the measured one is near zero."}, "notes": ["Spin–orbit coupling is left out, which can move the gradients at and beside Au. In our tests it moved some heavy elements' by next to nothing, and Bi's in Bi₂Se₃ by over half.", "The line was fitted to shifts from −1.47 to +2.45 mm/s, so one outside that range may be further off."], "values": {"sites": {"Au1": {"isomer_shift_mm_per_s": null, "quadrupole_splitting_mm_per_s": 1.76, "Vzz_1e21_V_per_m2": 15.4, "asymmetry": 0.69, "Vzz_axis": "along b"}, "Au2": {"isomer_shift_mm_per_s": null, "quadrupole_splitting_mm_per_s": -1.72, "Vzz_1e21_V_per_m2": -15.8, "asymmetry": 0.4, "Vzz_axis": "along b"}}}, "structure": {"cell": {"a": 4.221, "b": 7.225, "c": 10.534}, "sites": [["La", "2a", 0, 0, 0], ["Au", "2d", 0.5, 0, 0.5], ["Au", "8l", 0, 0.1998, 0.3627], ["Ga", "4j", 0.5, 0, 0.2545]], "relaxed_in": "r²SCAN", "starting_structure": "a calculated one from the Alexandria database"}, "ground_state": {"method": "r²SCAN", "program": "dft", "energy_above_hull_meV_per_atom": 28, "magnetic_order": "none"}, "notes_on_the_results": {"notes": ["The parameters are for atoms at rest. Velocities are for the γ ray of 77.3 keV. The splitting has the sign of eQVzz, for the ground level's tabulated quadrupole moment Q of +547 mb (Stone, IAEA, INDC(NDS)-0833, 2021). A site's number counts its element's sites in the structure's order.", "At Au1 the isomer shift comes out as +1.86 mm/s.", "At Au2 the isomer shift comes out as +2.81 mm/s.", "By Löwdin's projections in the DFT code, Au1's d orbitals hold 9.68 electrons, and dxy + dx²−y² − (dxz + dyz)/2 − dz² is −0.05, with z along the axis of Vzz; Au2's d orbitals hold 9.65 electrons, and dxy + dx²−y² − (dxz + dyz)/2 − dz² is +0.05, with z along the axis of Vzz. These counts move charge from anions to cations, so they compare only between sites with like neighbours, and to about 0.03 electron. A positive imbalance makes Vzz more positive, but uneven p orbitals, which aren't counted, often outweigh it.", "The isomer shift is against a source in Pt, from the density at the nucleus by a straight line that is fitted to the measured shifts of 12 sites. It misses those by nearly a fifth of their range, so the shift isn't given as a value."]}, "run_times": {"this_property": ["r²SCAN single point with electric field gradients (8 atoms, 2,400 k-points): 2.8 min on 4 vCPUs (Intel Xeon).", "r²SCAN single point with electric field gradients on a coarser k-mesh as a check (8 atoms, 1,215 k-points): 66 s on 4 vCPUs (Intel Xeon).", "r²SCAN single point (8 atoms, 576 k-points): 30 s on 4 vCPUs (AMD EPYC).", "Together these used 18 vCPU-minutes."]}}